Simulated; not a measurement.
{"formula": "CuZn4Al", "space_group": "Fmmm", "property": "Bader charges", "method": {"name": "r²SCAN, with Bader's analysis of the density", "program": "our DFT code", "known_error": "In our tests on over 100 crystals, our DFT code's and VASP's mean charges of an element differed by 0.01 e in the median, and by about 0.3 e at most, in perchlorates, where our DFT code's match a calculation with all the electrons."}, "notes": ["A Bader charge is not an oxidation state: in a salt it's usually smaller, and in an alloy it also counts how the atoms share the space.", "Our own script averages the atoms' charges, and gives any maximum of the density on a bond between two like atoms of a non-metal or metalloid to those atoms.", "Electrons between the atoms, as in an electride, count as an atom's unless the density has a maximum there."], "structure": {"cell": {"a": 8.506, "b": 8.919, "c": 9.478}, "sites": [["Cu", "8f", 0.25, 0.25, 0.25], ["Zn", "16m", 0, 0.1457, 0.1431], ["Zn", "16n", 0.1582, 0, 0.3622], ["Al", "8e", 0.25, 0.25, 0]], "relaxed_in": "r²SCAN", "starting_structure": "a calculated one from the Alexandria database"}, "values": {"mean_charges_e": {"Cu": -1.15, "Zn": -0.05, "Al": 1.36}, "mean_basin_volumes_Å3": {"Cu": 16.4, "Zn": 15.9, "Al": 9.8}}, "ground_state": {"method": "r²SCAN", "program": "our DFT code", "energy_above_hull_meV_per_atom": 79, "magnetic_order": "none"}, "run_times": {"this_property": ["Our DFT code, r²SCAN single point with Bader charges (12 atoms, 8×8×8 k-mesh): 20 s on 16 vCPUs (Intel Xeon)."]}}